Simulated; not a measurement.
{"formula": "Ni2PtCu5", "space_group": "I4/mmm", "property": "electric field gradients and quadrupole couplings", "method": {"name": "r²SCAN", "program": "dft", "known_error": "In our tests on 74 crystals, none a known magnet or with a U, 83 quadrupole couplings lay typically 10% from the measured ones, but small ones can be far off, and in four salts with nearly degenerate d orbitals Fe's Mössbauer splittings were mostly 1.6 to 3 times too large."}, "notes": ["Spin–orbit coupling is left out, which can move the gradients at and beside Pt. In our tests it moved some heavy elements' by next to nothing, and Bi's in Bi₂Se₃ by over half.", "The gradients are those of the magnetic state, whose order, uneven filling of the orbitals or slight distortion can give a site a gradient or an asymmetry that the structure's symmetry forbids."], "caution": "Some of these results are doubtful; see the notes after them.", "structure": {"cell": {"a": 3.63, "c": 14.216}, "sites": [["Ni", "4e", 0, 0, 0.2495], ["Pt", "2a", 0, 0, 0], ["Cu", "2b", 0, 0, 0.5], ["Cu", "8g", 0, 0.5, 0.1315]], "relaxed_in": "r²SCAN", "starting_structure": "a calculated one from the Alexandria database"}, "values": {"sites": null}, "ground_state": {"method": "r²SCAN", "program": "dft", "energy_above_hull_meV_per_atom": 56, "magnetic_order": "ferromagnetic", "kind_of_order_is_decided_in_this_method": false}, "notes_on_the_results": {"notes": ["The gradients are for atoms at rest. Vzz is the tensor's principal value of largest size, in 10²¹ V/m², and η its asymmetry. A site's number counts its element's sites in the structure's order. None is given as a value, since a gradient at Pt didn't settle.", "The gradient at Pt didn't settle, since its Vzz of about −0.41 changes by 0.11 on a coarser mesh of k-points.", "Vzz at other sites: Ni −2.31, Cu1 +3.58, Cu2 +1.60.", "At another element's site that isn't called unsure, a coarser mesh of k-points may change the gradient by up to a quarter, or by 0.04 × 10²¹ V/m² where it is small.", "The remaining notes are on the crystal's structure and ground state.", "The magnetic order is undecided, since the lowest states are too close to rank with confidence. DFT often gives a metal weak moments that the real one lacks, so this one's may not be real."]}, "run_times": {"this_property": ["r²SCAN single point with electric field gradients, 2 runs (8 atoms, spin-polarised, 800 eV cutoff): 90 s (1,944 k-points) and 2.5 min (4,096 k-points) on 16 vCPUs (AMD EPYC)."]}}